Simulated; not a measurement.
{"formula": "FrGdMnSe3", "space_group": "Cmcm", "property": "Mössbauer parameters", "of": {"nucleus": "155Gd"}, "method": {"name": "r²SCAN+rVV10", "program": "dft", "known_error": "In our tests its isomer shifts missed 17 measured ones by 0.02 mm/s on average, of a range of 0.7."}, "notes": ["The parameters are for atoms at rest. Velocities are for the γ ray of 86.5 keV. The coupling is eQVzz, for the ground level's tabulated quadrupole moment Q of +1270 mb (Stone, IAEA, INDC(NDS)-0833, 2021).", "The isomer shift is against a source in SmPd₃, from the density at the nucleus by a straight line that is fitted to the measured shifts of 17 sites. Thirteen of those sites are in closely related silicides, and none is in an oxide. In our tests on three metals, Vzz was 0.4 to 1.6 times the measured one.", "Spin–orbit coupling is left out, which can move the gradients at and beside Gd. In our tests it moved some heavy elements' by next to nothing, and Bi's in Bi₂Se₃ by over half.", "The gradients are those of the magnetic state, whose order, uneven filling of the orbitals or slight distortion can give a site a gradient or an asymmetry that the structure's symmetry forbids.", "The remaining notes are on the crystal's structure and ground state.", "Nearly all the compounds of Fr from which the hull is built are copies of like elements' compounds, so a missing competing phase is likelier than usual.", "Without a U, the gap in r²SCAN+rVV10 of a compound with moments on an open d shell can be several times too narrow.", "r²SCAN+rVV10 can choose the wrong magnetic order, or give one to a crystal that really has none."], "caution": "The crystal's structure or ground state is in some doubt; see the notes after the results.", "values": {"sites": {"Gd": {"isomer_shift_mm_per_s": 0.52, "quadrupole_coupling_mm_per_s": 2.73, "Vzz_1e21_V_per_m2": 6.19, "asymmetry": 0.47, "Vzz_axis": "at 18° to its shortest bond (to Se)"}}}, "structure": {"cell": {"a": 4.213, "b": 16.066, "c": 11.123}, "sites": [["Fr", "4c", 0, 0.261, 0.25], ["Gd", "4a", 0, 0, 0], ["Mn", "4c", 0, 0.5408, 0.25], ["Se", "4c", 0, 0.9495, 0.25], ["Se", "8f", 0, 0.382, 0.5564]], "relaxed_in": "r²SCAN+rVV10", "starting_structure": "a guess, made by putting other elements into another crystal's structure, with its cell estimated from like compounds, by learned potentials and a fit to DFT's volumes"}, "ground_state": {"method": "r²SCAN+rVV10", "program": "dft", "energy_above_hull_meV_per_atom": 0, "magnetic_order": "antiferromagnetic"}, "notes_on_the_results": {"notes": ["No hyperfine field is given, since in our tests at Eu and Gd its contact part was 3 to 8 times the whole measured field.", "The remaining notes are on the crystal's structure and ground state.", "In its magnetic order, a distortion shifts atoms by up to 0.01 Å, which is averaged out in the structure that is given."]}, "run_times": {"this_property": ["r²SCAN+rVV10 single point with electric field gradients (24 atoms, 60 k-points, spin-polarised): 8.5 min on 16 vCPUs (Intel Xeon)."]}}